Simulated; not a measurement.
{"formula": "GaAl3O6", "space_group": "R-3", "property": "point defect", "of": {"defect": "Si on Ga's site"}, "method": {"name": "HSE06 supercell at one k-point, with the atoms held where r²SCAN left them after a search in PBEsol, and corrected for its size", "program": "VASP 6.6.1, with our DFT code for the band gap and the permittivities, and pydefect 0.10.1 for the correction", "known_error": "Twenty donors' levels were 0.13 eV from measured ones on average, but the eight deeper than 0.1 eV were 0.3 off and the worst 1.2."}, "notes": ["Charges from +1 to −1 were calculated, in a supercell of 80 atoms whose images lie 9.6 Å apart. There, at one mean-value k-point, away from Γ, VASP relaxed ten defect structures with PBEsol, and then, with r²SCAN, the best at each charge that the defect held. A relaxation stops, often at its first step in the second functional, once it is predicted to gain under 4 meV more in the first or 8 meV in the second, and that gain is counted. One that runs out of steps may have up to 50 meV left. The size correction (after Kumagai and Oba) uses a static permittivity of 10.0 to 12.8 by axis.", "Only the nearest neighbours are listed, so longer bonds may be left out.", "The remaining notes are on the crystal's structure and ground state.", "The gap in r²SCAN is typically 20 to 30% too narrow, by our tests."], "caution": "Some of these results are doubtful; see the notes after them.", "structure": {"cell": {"a": 4.816, "c": 26.233}, "sites": [["Ga", "6c", 0, 0, 0.0722], ["Al", "6c", 0, 0, 0.1751], ["Al", "6c", 0, 0, 0.3246], ["Al", "6c", 0, 0, 0.4272], ["O", "18f", 0.0011, 0.3114, 0.1259], ["O", "18f", 0.0115, 0.7051, 0.3746]], "relaxed_in": "r²SCAN", "starting_structure": "an ordered model of a disordered alloy, made by putting other elements into a structure from the Materials Project or the Crystallography Open Database and relaxing it with the learned potential PET-OMat"}, "values": {"host_band_gap_eV": 6.88, "stable_charges": null, "transition_levels": [{"charges": "+1/-1", "above_valence_band_eV": null, "below_conduction_band_eV": null}]}, "ground_state": {"method": "r²SCAN", "program": "our DFT code", "energy_above_hull_meV_per_atom": 13, "magnetic_order": "none"}, "notes_on_the_results": {"notes": ["VASP then ran HSE06 on three of the defect's structures and on the perfect cell, with the atoms held. Those are the states that were stable in r²SCAN or might become so, and the hybrid hasn't tested any other charge. The valence-band top is the perfect cell's highest level, moved by r²SCAN's step from its k-point to the true top, and the gap of 6.9 eV is HSE06's by our DFT code.", "As the Fermi level rises through the gap, the defect's charge seems to go from +1 to −1. (+1/−1) isn't settled: at a charge of 0, the study in r²SCAN, with self-interaction taken out, traps its electron, and the hybrid binds it less than that study does, and by under 0.6 eV if at all, on a structure from that study. Whatever that state's energy, the charges +1 and −1 cross 6.42 eV above the valence-band top and 0.47 eV below the conduction-band bottom, so the donor level is at least that deep. The charge of −1 may not be stable at all, since the state at a charge of 0 may lie lower.", "Counting from the valence-band top, the study from r²SCAN's energies, in the same gap, has (+1/0) at 6.40 eV; (0/−1) unsettled at 6.56 eV. That study's energy at a charge of 0 isn't plain r²SCAN's, whose self-interaction tends to spread a carrier. The trapped electron's energy is taken from its orbital, as calculated in the same structure without that carrier. Not all of that study's levels are settled.", "At a charge of +1, it has 6 O at 1.77 to 1.88 Å, where Ga had 6 O at 1.91 to 2.06 Å. At a charge of −1, it has 3 O at 1.69 Å, where Ga had 6 O at 1.91 to 2.06 Å, and lies 1.3 Å off the site.", "With self-interaction taken out, the study in r²SCAN traps an electron 0.48 eV from the conduction-band bottom, at a charge of 0. Methods can differ by half an eV or more on such a carrier, even on one structure.", "These further numbers aren't settled. A state at a charge of 0 isn't counted, since a carrier is bound less than in r²SCAN with its self-interaction taken out. If it is counted, then by HSE06's own states, at +1, 0 and −1, (+1/0) lies 0.31 eV inside the conduction band.", "HSE06 often makes so wide a gap too narrow, by a few tenths of an eV or, in the widest, by over 2 eV, so levels may lie further from one edge or both than is given, and one just inside the true gap may be missed."]}, "run_times": {"this_property": ["Our DFT code, r²SCAN single point (20 atoms, 50 k-points): 4 s on 4 vCPUs (AMD EPYC 9R45).", "Our DFT code, HSE06 single point with band energies (20 atoms, 32 k-points, bands at 1 k-point): 32 s on 16 vCPUs (AMD EPYC).", "Our DFT code, r²SCAN single point with band energies (20 atoms, 108 k-points, bands at 4 k-points): 10 s on 4 vCPUs (AMD EPYC).", "Our DFT code, r²SCAN DFPT Γ-point phonons, permittivity and Born charges with their ground state (20 atoms, 50 k-points, 50-point k-mesh for the density and further k-points of its own for the field's response): 23 s on 16 vCPUs (AMD EPYC).", "pydefect, finite-size charge corrections, 15 runs: 1 to 3 s each on 4 vCPUs, summing to 31 s.", "Its runs, timed or not, include those on the perfect crystal, and the semilocal search for the defect's structures."]}}